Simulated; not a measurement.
{"formula": "Y2Zn3In", "space_group": "Fmmm", "property": "Bader charges", "method": {"name": "r²SCAN, with Bader's analysis of the density", "program": "our DFT code", "known_error": "In our tests on over 100 crystals, our DFT code's and VASP's mean charges of an element differed by 0.01 e in the median, and by about 0.3 e at most, in perchlorates, where our DFT code's match a calculation with all the electrons."}, "notes": ["A Bader charge is not an oxidation state: in a salt it's usually smaller, and in an alloy it also counts how the atoms share the space.", "Our own script averages the atoms' charges, and gives any maximum of the density on a bond between two like atoms of a non-metal or metalloid to those atoms.", "Electrons between the atoms, as in an electride, count as an atom's unless the density has a maximum there."], "values": {"mean_charges_e": {"Y": 1.61, "Zn": -0.72, "In": -1.07}, "mean_basin_volumes_Å3": {"Y": 16.9, "Zn": 21.8, "In": 29.1}}, "structure": {"cell": {"a": 7.271, "b": 9.033, "c": 15.622}, "sites": [["Y", "8f", 0.25, 0.25, 0.25], ["Y", "8g", 0.2421, 0, 0], ["Zn", "8i", 0, 0, 0.1623], ["Zn", "16m", 0, 0.2437, 0.0805], ["In", "8i", 0, 0, 0.3349]], "relaxed_in": "r²SCAN", "starting_structure": "a calculated one from the Alexandria database"}, "ground_state": {"method": "r²SCAN", "program": "our DFT code", "energy_above_hull_meV_per_atom": 31, "magnetic_order": "none"}, "repeats": [{"of": "Bader's analysis", "report": ["The program critic2 divided VASP's r²SCAN density of our DFT code's structure among the atoms by Bader's method.", "Bader charges, in e, as each element's mean: Y +1.61, Zn −0.72 and In −1.07."]}], "run_times": {"this_property": ["Our DFT code, r²SCAN single point with Bader charges (12 atoms, 384 k-points): 16 s on 16 vCPUs (AMD EPYC)."]}}